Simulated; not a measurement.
{"formula": "Y3RuSn3", "space_group": "C2/m", "property": "Bader charges", "method": {"name": "r²SCAN, with Bader's analysis of the density", "program": "our DFT code", "known_error": "In our tests on over 100 crystals, our DFT code's and VASP's mean charges of an element differed by 0.01 e in the median, and by about 0.3 e at most, in perchlorates, where our DFT code's match a calculation with all the electrons."}, "notes": ["Sites are numbered by element in the order of the structure's list, and are given only where an element's atoms differ by 0.05 e or more.", "A Bader charge is not an oxidation state: in a salt it's usually smaller, and in an alloy it also counts how the atoms share the space.", "Our own script averages the atoms' charges, and gives any maximum of the density on a bond between two like atoms of a non-metal or metalloid to those atoms.", "Electrons between the atoms, as in an electride, count as an atom's unless the density has a maximum there.", "The values leave out spin–orbit coupling."], "caution": "The crystal's structure or ground state is in some doubt; see the notes after the results.", "structure": {"cell": {"a": 11.139, "b": 4.441, "c": 15.002, "beta": 108.68}, "sites": [["Y", "4i", 0.0216, 0, 0.3822], ["Y", "4i", 0.1009, 0, 0.9225], ["Y", "4i", 0.2361, 0, 0.2419], ["Ru", "4i", 0.2596, 0, 0.6163], ["Sn", "4i", 0.3506, 0, 0.4638], ["Sn", "4i", 0.3756, 0, 0.923], ["Sn", "4i", 0.4776, 0, 0.7652]], "relaxed_in": "r²SCAN", "starting_structure": "a calculated one from the Alexandria database"}, "values": {"mean_charges_e": {"Y": 1.59, "Ru": -1.43, "Sn": -1.12}, "charges_of_unlike_sites_e": {"Y1": 1.64, "Y2": 1.53, "Y3": 1.6, "Sn1": -0.47, "Sn2": -1.48, "Sn3": -1.4}, "mean_basin_volumes_Å3": {"Y": 17.5, "Ru": 26.1, "Sn": 32.4}}, "ground_state": {"method": "r²SCAN", "program": "our DFT code", "energy_above_hull_meV_per_atom": 24, "magnetic_order": "ferromagnetic", "kind_of_order_is_decided_in_this_method": false}, "notes_on_the_results": {"notes": ["The remaining notes are on the crystal's structure and ground state.", "The magnetic order is undecided, since the lowest states are too close to rank with confidence. DFT often gives a metal weak moments that the real one lacks, so this one's may not be real."]}, "run_times": {"this_property": ["Our DFT code, r²SCAN single point with Bader charges (14 atoms, 288 k-points, spin-polarised): 85 s on 16 vCPUs (AMD EPYC)."]}}